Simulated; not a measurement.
{"formula": "Ca3Si2As4", "space_group": "C2/c", "property": "Bader charges", "method": {"name": "r²SCAN, with Bader's analysis of the density", "program": "our DFT code", "known_error": "In our tests on over 100 crystals, our DFT code's and VASP's mean charges of an element differed by 0.01 e in the median, and by about 0.3 e at most, in perchlorates, where our DFT code's match a calculation with all the electrons."}, "notes": ["Sites are numbered by element in the order of the structure's list, and are given only where an element's atoms differ by 0.05 e or more.", "A Bader charge is not an oxidation state: in a salt it's usually smaller, and in an alloy it also counts how the atoms share the space.", "Our own script averages the atoms' charges, and gives any maximum of the density on a bond between two like atoms of a non-metal or metalloid to those atoms.", "The remaining notes are on the crystal's structure and ground state.", "The gap in r²SCAN is typically 20 to 30% too narrow, by our tests."], "structure": {"cell": {"a": 8.896, "b": 16.271, "c": 7.102, "beta": 122.57}, "sites": [["Ca", "4e", 0, 0.0595, 0.25], ["Ca", "4e", 0, 0.5639, 0.25], ["Ca", "4e", 0, 0.8166, 0.25], ["Si", "8f", 0.1549, 0.3223, 0.3453], ["As", "8f", 0.2471, 0.1953, 0.2697], ["As", "8f", 0.2495, 0.4379, 0.2496]], "relaxed_in": "r²SCAN", "starting_structure": "a calculated one from the Open Quantum Materials Database"}, "values": {"mean_charges_e": {"Ca": 1.46, "Si": 0.99, "As": -1.59}, "charges_of_unlike_sites_e": {"As1": -1.47, "As2": -1.71}, "mean_basin_volumes_Å3": {"Ca": 14.6, "Si": 14.0, "As": 36.2}}, "ground_state": {"method": "r²SCAN", "program": "our DFT code", "energy_above_hull_meV_per_atom": 9, "magnetic_order": "none"}, "notes_on_the_results": {"notes": ["The remaining notes are on the crystal's structure and ground state.", "The crystal lies 9 meV per atom above another structure of this formula, a measured one (COD 1528464) in space group P2_1/c."]}, "run_times": {"this_property": ["Our DFT code, r²SCAN single point with Bader charges (18 atoms, 90 k-points): 12 s on 16 vCPUs (AMD EPYC)."]}}